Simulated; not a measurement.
{"formula": "Zr4CuN2", "space_group": "Cmcm", "property": "Bader charges", "method": {"name": "r²SCAN, with Bader's analysis of the density", "program": "our DFT code", "known_error": "In our tests on over 100 crystals, our DFT code's and VASP's mean charges of an element differed by 0.01 e in the median, and by about 0.3 e at most, in perchlorates, where our DFT code's match a calculation with all the electrons."}, "notes": ["Sites are numbered by element in the order of the structure's list, and are given only where an element's atoms differ by 0.05 e or more.", "A Bader charge is not an oxidation state: in a salt it's usually smaller, and in an alloy it also counts how the atoms share the space.", "Our own script averages the atoms' charges, and gives any maximum of the density on a bond between two like atoms of a non-metal or metalloid to those atoms.", "Electrons between the atoms, as in an electride, count as an atom's unless the density has a maximum there."], "structure": {"cell": {"a": 3.317, "b": 11.075, "c": 11.663}, "sites": [["Zr", "4a", 0, 0, 0], ["Zr", "4c", 0, 0.4291, 0.25], ["Zr", "8f", 0, 0.2622, 0.6077], ["Cu", "4c", 0, 0.1167, 0.25], ["N", "8f", 0, 0.3672, 0.0615]], "relaxed_in": "r²SCAN", "starting_structure": "a calculated one from the Alexandria database"}, "values": {"mean_charges_e": {"Zr": 1.45, "Cu": -1.84, "N": -1.98}, "charges_of_unlike_sites_e": {"Zr1": 1.66, "Zr2": 1.09, "Zr3": 1.52}, "mean_basin_volumes_Å3": {"Zr": 14.8, "Cu": 22.1, "N": 12.9}}, "ground_state": {"method": "r²SCAN", "program": "our DFT code", "energy_above_hull_meV_per_atom": 0, "magnetic_order": "none"}, "run_times": {"this_property": ["Our DFT code, r²SCAN single point with Bader charges (14 atoms, 450 k-points): 17 s on 16 vCPUs (AMD EPYC)."]}}